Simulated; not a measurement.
{"fragment": "RuO(dmpd)", "formula": "RuC7H11O", "abbreviations": {"dmpd": "2,4-dimethylpentadienyl, C7H11"}, "face": "Ru(0001)", "about": "Part of a network of reactions for the thermal atomic layer deposition of Ru on itself. The slab was cut from the crystal at rev-vdW-DF2's lattice (a = 2.711, c = 4.276 Å), and is 6.4 Å thick, with its lowest 50% of atoms held. In rev-vdW-DF2's tests of this slab with Cl, CO and an adatom, a finer k-mesh than the energies' moved an energy of adsorption by up to 0.01 eV (0.5%), a wider cell (where the site was the same) by 0.01 eV (0.6%), and more held layers by 0.07 eV (3.3%), where the percentages are of those energies' mean size.", "method": "Plane-wave PAW DFT. rev-vdW-DF2 made the structures and vibrations, from starts that learned potentials proposed, and r²SCAN+rVV10, optB88-vdW and RPBE are single points on those structures. optB88-vdW is close kin to rev-vdW-DF2, so their agreement shows little, and RPBE has no dispersion, so it binds large fragments too weakly. A star marks what is adsorbed. Each fragment is alone in its cell on a clean face, where a film that grows is crowded and rough. Energies are electronic, with no zero-point energy unless they say so. The slab is Ru64, with its lowest 32 atoms held, in a cell of 1.02 nm² by 25 Å, with a dipole correction. Its k-mesh is 2×2 shifted for structures and 3×3 shifted for energies, which are extrapolated from a Gaussian smearing of 0.2 eV. Each energy had a search for lower electronic states. rev-vdW-DF2's also tested for a magnet, and the other methods have spin only where it found one. Free molecules and solids were relaxed in rev-vdW-DF2 too, in cells and meshes of their own, and each method has one cutoff for them and the slab. Atoms count as bonded within 1.22 times the sum of their covalent radii plus 0.1 Å, and hollows of different stacking aren't told apart. Wavenumbers are with the slab held still, so by the reduced mass the stretch of a bond to one of its atoms is too low, by up to about half where that atom is much the lighter.", "search": "The learned potential PET-MAD relaxed 64 starts, which were made by docking it at random sites. It then tried 32 changes to the lowest. Another learned potential relaxed 96 more starts. DFT relaxed 6 of the proposed structures. Its state came from none of those searches' starts, but from a second search or a saddle's descent.", "known_errors": ["Against 9 binding energies of H, O and small molecules on Ru, Rh and Ir, derived from measurements, the mean absolute error was 0.33 eV (29% of the mean size) in rev-vdW-DF2, 0.49 (43%) in r²SCAN+rVV10, 0.33 (29%) in optB88-vdW and 0.29 (25%) in RPBE. In rev-vdW-DF2, all of them were too strong. RPBE's error is mostly that of NH₃ and two alkanes, which it binds too weakly or not at all. In rev-vdW-DF2, 7 differences between them of over 0.2 eV (0.61 on average) were 25% off, and 100% had the right sign. So rev-vdW-DF2 missed our pass mark (0.2 eV and 25%, with differences under 50% off and 85% right in sign). Trends between faces are barely tested. No measured case had a halogen, a precursor or a large ligand, or was on Mo or a compound.", "In all 26 whole reactions that were checked against tabulated enthalpies (of metal halides, carbonyls and RuO₄), all four methods put the way from the gaseous precursor to the film too far uphill, by a mean 1.6 to 1.9 eV a molecule (47% to 57% of the mean size). Their spread doesn't show this error, and how it's shared among the steps is unknown.", "A random 75 early fragments were searched again, about three times as hard and from another seed. In rev-vdW-DF2 that found a state over 0.1 eV lower (3% of a mean formation energy) in 6 of them, by at most 0.8 eV. The larger ones among them had had about 50 to 65 starts on PET-MAD, where later ones have 112."], "first_starts_that_became_something_else_on_PET-MAD": {"Ru(dmpd)* + O*": 9, "RuH(CH3C(CH)CHC(CH2)CH3)* + O*": 1, "RuO(CH3C(CH)CHC(CH2)CH3)* + H*": 1}, "formation_energy_eV": {"reaction": "Ru(solid) + 7 CH4(g) + H2O(g) → RuO(dmpd)* + 9.5 H2(g)", "rev-vdW-DF2": 5.21, "r²SCAN+rVV10": 5.58, "optB88-vdW": 5.21, "RPBE": 8.45, "range": "3.24 eV, 53% of their mean size (0.37 eV without RPBE)", "signs": "agree"}, "in_rev-vdW-DF2": {"bonded": "Ru to 4 Ru; C to 3 Ru; C to 1 Ru (×2); C to 2 Ru; O to 1 Ru", "bonds_to_the_slab_Å": {"Ru1–Ru(s)": [2.35, 2.39, 2.78, 3.14], "C2–Ru(s)": [2.26, 2.35, 2.45], "C5–Ru(s)": [2.13], "C10–Ru(s)": [2.45, 2.5], "C12–Ru(s)": [2.35], "O20–Ru(s)": [1.99]}, "own_bonds_Å": {"C2–C5": 1.47, "C5–C6": 1.51, "C5–C10": 1.46, "C10–C12": 1.45, "Ru1–C13": 2.07, "C12–C13": 1.48, "C12–C16": 1.51, "Ru1–O20": 1.84}, "bader_charge_e": -0.85, "bader_charges_e": {"Ru1": 0.54, "C2": -0.28, "C5": -0.07, "C6": 0.03, "C10": -0.14, "C12": -0.08, "C13": -0.2, "C16": 0.02, "O20": -0.83}, "work_function_eV": {"clean": 5.3, "with_it": 4.19}, "d_band_centre_of_the_bonded_atoms_when_clean_eV": -1.46, "largest_move_of_a_slab_atom_Å": 0.19, "wavenumbers_cm-1": "58 88 99 121 135 171 175 186 200 206 250 261 300 323 344 367 386 427 468 502 557 573 628 642 651 738 832 899 954 962 982 990 1003 1007 1040 1063 1117 1201 1249 1272 1302 1340 1355 1362 1386 1400 1417 1428 1440 2549 2717 2820 2873 2905 2908 2929 2971 2978 2982 3053", "poses_and_their_eV_above_it_on_the_structures_mesh": [["Ru to 4 Ru; C to 3 Ru; C to 1 Ru (×2); C to 2 Ru; O to 1 Ru", 0.0], ["Ru to 3 Ru; C to 1 Ru; C to 3 Ru; O to 2 Ru", 0.28], ["Ru to 3 Ru; C to 1 Ru; C to 3 Ru; H to 1 Ru; O to 2 Ru", 0.28], ["Ru to 3 Ru; C to 1 Ru; C to 3 Ru; H to 1 Ru; O to 1 Ru", 0.31], ["Ru to 3 Ru; O to 3 Ru", 0.53], ["Ru to 3 Ru; O to 3 Ru", 0.79]], "structure_Å": "Ru1 0.00 0.00 1.84; C2 6.23 0.53 1.77; H3 7.21 0.88 2.16; H4 6.14 -0.58 2.00; C5 5.10 1.37 2.19; C6 5.44 2.55 3.07; H7 4.80 3.43 2.91; H8 5.37 2.26 4.13; H9 6.48 2.87 2.87; C10 3.77 0.78 2.07; H11 3.79 -0.34 2.10; C12 2.50 1.32 2.49; C13 1.57 0.37 3.15; H14 1.04 0.82 4.01; H15 2.01 -0.60 3.42; C16 2.33 2.74 2.98; H17 1.27 3.02 2.97; H18 2.70 2.84 4.02; H19 2.86 3.49 2.37; O20 -1.63 -0.83 2.03; Ru(s) -1.86 -1.06 0.07; Ru(s) -0.44 1.52 0.05; Ru(s) 1.03 -1.09 0.04; Ru(s) 2.28 1.36 0.16; Ru(s) 5.03 1.41 0.06; Ru(s) 6.34 -1.02 0.01; Ru(s) 7.70 1.35 -0.01"}, "run_times": ["a search for a fragment's poses with the learned potential PET-MAD (84 atoms): 285 s on 16 vCPUs (AMD EPYC).", "relaxations with a learned potential, and not DFT (84 atoms): 19 s on one shared H100.", "rev-vdW-DF2 relaxation of a slab, 7 runs (64 to 84 atoms): 29 to 289 s each on 16 vCPUs (AMD EPYC).", "rev-vdW-DF2 single point on a slab, with a search for lower electronic states, 3 runs (64 to 84 atoms): 18 to 399 s each on 16 vCPUs (AMD EPYC, Intel Xeon).", "r²SCAN+rVV10 single point on a slab, with a search for lower electronic states, 2 runs (64 to 84 atoms): 115 to 188 s each on 16 vCPUs (AMD EPYC).", "optB88-vdW single point on a slab, with a search for lower electronic states, 2 runs (64 to 84 atoms): 35 to 132 s each on 16 vCPUs (AMD EPYC, Intel Xeon).", "RPBE single point on a slab, with a search for lower electronic states, 2 runs (64 to 84 atoms): 31 to 43 s each on 16 vCPUs (AMD EPYC).", "rev-vdW-DF2 force constants of an adsorbate by finite differences in the DFT code, 4 runs (84 atoms): 510 to 1,439 s each on 16 vCPUs (AMD EPYC, Intel Xeon)."]}